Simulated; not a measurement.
{"subject": "A step of wet etching: the Sn–O bond of Sn(OH)F₂–OSn(OH)₃, attacked in water by HF, with 3 further water molecules", "context": "The cluster is a free molecule that stands for one site of SnO₂, with no lattice to hold it. A metal starts with at most four neighbours here, fewer than it has in many solids, and so may react far more easily than its film. Its levels include its uptake of water, which is taken to be fast, so they aren't like for like with a nonmetal's. It can take up only the case's own few waters, which it shares with any second metal, so it may still have too few. The etchant is met in dilute HF. Clusters and etchants are crossed systematically, so this needn't be a workable etch, and one step's rate isn't a film's etch rate.", "cluster_smiles": "[OH][Sn]([OH])([OH])[O:2][Sn:1]([OH])([F])[F]", "etchant_smiles": "[FH:3]", "numbered_atoms": "1 is the centre, 2 leaves it, and 3 or an atom like it attacks. Protons on N, O, S and halogens are free to move, so the names are of the starting forms.", "total_charge": 0, "method": {"search": "A learned potential (OrbMol-v2), with a correction for the solvent that we fitted to DFT, searched at random for the complexes, intermediates and saddles, with protons passing directly or by way of the other molecules. It kept only paths on which the named etchant breaks the named bond, though a water may bind the centre too, and which leave the cluster's other bonds whole. So an attack by another of the molecules, on another bond or on a capping group may be faster. It also left out structures with a further bridge to a metal, which can be much lower. Most of that search ran on a quicker network that we taught to copy the potential, which then refined the lowest. A second search tried more of the waters on each metal, and other ways of sharing them and their protons, at the minima and saddles of the likelier paths, and a third did so again at those that then seemed to decide the barrier. DFT converged those that seemed clearly lower, and ωB97M-V chose among them. B3LYP-D4 binds each of a metal's ligands about 10 kJ/mol more weakly than ωB97M-V. That, and its liking for H₃O⁺, were then allowed for in choosing those forms, the paths and the side wells. All structures are closed shells, so no path by way of radicals, or of the solid's own electrons and holes, was searched.", "structures_and_vibrations": "B3LYP-D4 in PySCF, in a C-PCM continuum of water with SMD's radii (but at least 2 Å for metals), then converged the lowest candidates, followed each saddle downhill to both its ends by relaxations in short steps, and gave the vibrations, by differences of its forces. Its basis is def2-SVP on H to F, and def2-TZVP on heavier atoms without the main groups' f functions, with diffuse functions on N, chalcogens and halogens. Every structure, vibration and energy here is from DFT or beyond. ", "energies": "Final energies are single points by PySCF, in the def2-TZVPD basis with density fitting, in SMD's continuum of water at 25 °C, with SMD18's radii for Br and I and at least 2 Å for each metal. Elements past Kr have def2's scalar-relativistic core potentials, and there is no other relativity, no spin–orbit coupling and no counterpoise correction. The second continuum is C-PCM, with 1.2 times the van der Waals radii (1.32 Å for H, and at least 2.4 Å for metals) and no surface tensions. The values in a vacuum are on the same structures. There most ions with two or more negative charges don't bind their last electrons, which only the basis holds in. CCSD(T) is a composite estimate of its basis limit in a vacuum, with ωB97M-V's solvation energy added: Hartree–Fock in quadruple zeta, MP2's correlation extrapolated from triple and quadruple zeta (both by PySCF), and Psi4's DLPNO-CCSD(T) less its local MP2 in triple zeta, with its normal cut-offs, but for a tight one on pairs and looser ones on triples. The bases are jun-cc-pV(n+d)Z for H, B to F and Al to Cl, cc-pwCVnZ for the d block, and aug-cc-pwCVnZ less its highest diffuse shell for the heavier p block, with core potentials from Cu on. The d block's outer cores and the heavier p block's d shells are correlated, and other cores are frozen. On 14 small reactions of ours, the local approximation was 0.014 eV (0.6% of their mean size) from canonical CCSD(T) on average, and at most 0.04 eV (3%), and bound every complex a little too weakly.", "charges_and_bond_orders": "Charges, Wiberg's bond orders (both in intrinsic atomic orbitals) and frontier levels are ωB97M-V's in SMD. Atoms are numbered by their lines in that point's own structure, and angles are in degrees.", "free_energies": "A free energy adds to each method's energy the zero-point and thermal terms of a rigid rotor and harmonic oscillator, with Grimme's free-rotor entropy for soft modes, at 1 mol/L. Each state is the lowest arrangement that was found for it, with no symmetry number or entropy of conformers, so values are for one bond. Changes of conformer and of hydrogen bonds, the moves of protons away from an intermediate's centre or within the reactants' and products' complexes, and a metal's uptake of water are all taken to be fast.", "barriers_and_rates": "The barrier is the largest rise in free energy along the path, from the separate reactants, their complex, or any intermediate that is reached before that rise's top. B3LYP-D4, with estimated thermal terms, judges which minima off the path are so reached. But where such a minimum seemed deep enough to raise the barrier, and its way in lay within about 30 kJ/mol of that top, ωB97M-V at 25 °C settles it for all methods. Every method's barrier is along the path that is lowest by ωB97M-V, which needn't be its own lowest. Rates are Eyring's, with no tunnelling or recrossing. The continuum is that of pure water at 25 °C at every temperature, which is a rough stand-in for a hot or concentrated bath, and its own entropy is counted in the energy. Bringing molecules together costs a gas's entropy here, so a barrier from the separate reactants probably grows too fast with temperature, by roughly 15 kJ/mol in 100 K, and these rates give no reliable activation energy."}, "known_errors": "These calculations missed their check against measurements, in every method. On 31 measured rates of molecules in water, ωB97M-V's barriers are 13 kJ/mol (17%) off on average, which is over a hundredfold in rate. It orders 49 of 53 clearly different pairs of molecules' rates rightly, but its differences are about as far off as the measured ones are large. Against 19 etch rates of Si, Ge and their compounds, each taken as one site's barrier, it's 27 kJ/mol (30%) off, and orders only 16 of 21 clear pairs rightly, so it doesn't predict selectivities. Its 22 activation energies are 30 kJ/mol (51%) too low on average. No molecule tested an oxidation, fluoride's attack on Si, or any bond of Si or Ge but Si–O, and nothing tested HfO₂, ZrO₂, a low-k film or any III–V compound but AlN. For metals, ωB97M-V's barriers are 15 kJ/mol (29%) too low on average for eight exchanges on dissolved Al and Ga. Against nine etch rates of metals' oxides they are 44 (54%) too low, and order only 8 of 14 clear pairs rightly. In our own tests, three new searches in place of the one, with an earlier and less thorough way of following them up, moved 102 barriers by 4 kJ/mol (6%) on average, 13 of them by over 10, and by at most 26. Converging and vibrating the structures again in a triple-zeta basis on every atom moved 21 smaller cases' barriers by 1.2 kJ/mol (1.4%) on average, and by at most 4. The forces leave out the grid's response. Adding it, on a finer grid, moved 34 structures' free energies by 0.3 kJ/mol on average (0.4% of a typical barrier), and by at most 3.", "separate_reactants": {"about": "The zero of every level is the cluster alone at 1 mol/L, and the etchant together with its waters at 1 mol/L, each in the continuum. Its metal has taken up no more water there, so the other levels include any that it then binds.", "cluster": {"centre": "Sn6", "centre's_charge": 2.15, "centre's_neighbours": [{"atoms": "Sn6–O5", "group": "O(Sn), which leaves", "length_ang": 1.95, "bond_order": 0.75, "charge": -1.01, "hydrogen_bonds_accepted": 0}, {"atoms": "Sn6–O7", "group": "OH", "length_ang": 1.96, "bond_order": 0.76, "charge": -0.9, "hydrogen_bonds_accepted": 0, "angle_from_the_leaving_atom": 114}, {"atoms": "Sn6–F8", "group": "F", "length_ang": 1.946, "bond_order": 0.57, "charge": -0.62, "hydrogen_bonds_accepted": 0, "angle_from_the_leaving_atom": 110}, {"atoms": "Sn6–F9", "group": "F", "length_ang": 1.945, "bond_order": 0.58, "charge": -0.62, "hydrogen_bonds_accepted": 0, "angle_from_the_leaving_atom": 110}], "highest_filled_eV": -11.677, "lowest_empty_eV": -0.953}, "etchant_with_its_waters": {"molecules": "HF + 3 H₂O", "highest_filled_eV": -11.694}}, "mechanism": "binding first: the metal takes a new group, beside its waters or in place of one, and the bond breaks afterwards", "lowest_path_found": [{"point": "the reactants' complex", "molecules": "Sn₂H₁₀O₈F₂ + HF", "free_energy_at_25_C_kJ_per_mol": {"ωB97M-V": -116.5, "PBE0-D3(BJ)": -101.7, "r²SCAN-D4": -122.4, "LC-ωPBE-D3(BJ)": -116.0, "ωB97M-V in C-PCM": -124.2}, "energy_without_thermal_terms_by_ωB97M-V_kJ_per_mol": -182.9, "centre": "Sn6", "centre's_charge": 2.07, "centre's_neighbours": [{"atoms": "Sn6–O5", "group": "OH(Sn), which leaves", "length_ang": 2.089, "bond_order": 0.45, "charge": -0.85, "hydrogen_bonds_accepted": 0}, {"atoms": "Sn6–O7", "group": "OH₂", "length_ang": 2.167, "bond_order": 0.36, "charge": -0.72, "hydrogen_bonds_accepted": 0, "angle_from_the_leaving_atom": 83}, {"atoms": "Sn6–F8", "group": "F", "length_ang": 1.988, "bond_order": 0.49, "charge": -0.67, "hydrogen_bonds_accepted": 0, "angle_from_the_leaving_atom": 90}, {"atoms": "Sn6–F9", "group": "F", "length_ang": 1.994, "bond_order": 0.49, "charge": -0.67, "hydrogen_bonds_accepted": 0, "angle_from_the_leaving_atom": 89}, {"atoms": "Sn6–O11", "group": "OH", "length_ang": 1.998, "bond_order": 0.65, "charge": -0.94, "hydrogen_bonds_accepted": 0, "angle_from_the_leaving_atom": 173}, {"atoms": "Sn6–O13", "group": "OH₂", "length_ang": 2.18, "bond_order": 0.35, "charge": -0.72, "hydrogen_bonds_accepted": 0, "angle_from_the_leaving_atom": 86}]}, {"point": "saddle 1", "what": "Between the two ends of its descents, Sn6–F10 forms.", "unstable_mode_per_cm": "59i", "that_mode_mostly_changes": ["Sn6–F10"], "free_energy_at_25_C_kJ_per_mol": {"ωB97M-V": -77.4, "PBE0-D3(BJ)": -58.9, "r²SCAN-D4": -83.0, "LC-ωPBE-D3(BJ)": -74.4, "ωB97M-V in C-PCM": -82.9}, "energy_without_thermal_terms_by_ωB97M-V_kJ_per_mol": -144.0, "centre": "Sn6", "centre's_charge": 2.08, "centre's_neighbours": [{"atoms": "Sn6–O5", "group": "OH(Sn), which leaves", "length_ang": 2.057, "bond_order": 0.49, "charge": -0.84, "hydrogen_bonds_accepted": 0}, {"atoms": "Sn6–O7", "group": "OH", "length_ang": 1.986, "bond_order": 0.69, "charge": -0.92, "hydrogen_bonds_accepted": 0, "angle_from_the_leaving_atom": 135}, {"atoms": "Sn6–F8", "group": "F", "length_ang": 1.975, "bond_order": 0.52, "charge": -0.65, "hydrogen_bonds_accepted": 0, "angle_from_the_leaving_atom": 110}, {"atoms": "Sn6–F9", "group": "F", "length_ang": 1.999, "bond_order": 0.49, "charge": -0.67, "hydrogen_bonds_accepted": 0, "angle_from_the_leaving_atom": 84}, {"atoms": "Sn6–F10", "group": "FH", "length_ang": 3.473, "bond_order": 0, "charge": -0.59, "hydrogen_bonds_accepted": 0, "angle_from_the_leaving_atom": 67}, {"atoms": "Sn6–O11", "group": "OH", "length_ang": 2.036, "bond_order": 0.56, "charge": -0.87, "hydrogen_bonds_accepted": 1, "angle_from_the_leaving_atom": 87}]}, {"point": "intermediate 1", "what": "an intermediate with the bond whole, and a new group other than water on the metal", "molecules": "Sn₂H₁₁O₈F₃", "free_energy_at_25_C_kJ_per_mol": {"ωB97M-V": -164.3, "PBE0-D3(BJ)": -140.2, "r²SCAN-D4": -171.7, "LC-ωPBE-D3(BJ)": -160.7, "ωB97M-V in C-PCM": -176.2}, "energy_without_thermal_terms_by_ωB97M-V_kJ_per_mol": -238.5, "centre": "Sn6", "centre's_charge": 2.09, "centre's_neighbours": [{"atoms": "Sn6–O5", "group": "OH(Sn), which leaves", "length_ang": 2.108, "bond_order": 0.42, "charge": -0.85, "hydrogen_bonds_accepted": 0}, {"atoms": "Sn6–O7", "group": "OH", "length_ang": 2.035, "bond_order": 0.54, "charge": -0.88, "hydrogen_bonds_accepted": 1, "angle_from_the_leaving_atom": 87}, {"atoms": "Sn6–F8", "group": "F", "length_ang": 1.995, "bond_order": 0.48, "charge": -0.67, "hydrogen_bonds_accepted": 0, "angle_from_the_leaving_atom": 89}, {"atoms": "Sn6–F9", "group": "F", "length_ang": 1.993, "bond_order": 0.49, "charge": -0.67, "hydrogen_bonds_accepted": 0, "angle_from_the_leaving_atom": 91}, {"atoms": "Sn6–F10", "group": "F", "length_ang": 1.995, "bond_order": 0.49, "charge": -0.67, "hydrogen_bonds_accepted": 0, "angle_from_the_leaving_atom": 176}, {"atoms": "Sn6–O11", "group": "OH₂", "length_ang": 2.167, "bond_order": 0.36, "charge": -0.74, "hydrogen_bonds_accepted": 0, "angle_from_the_leaving_atom": 87}]}, {"point": "saddle 2", "what": "Between the two ends of its descents, Sn6–O5 breaks.", "unstable_mode_per_cm": "54i", "that_mode_mostly_changes": ["O5–Sn6"], "free_energy_at_25_C_kJ_per_mol": {"ωB97M-V": -100.9, "PBE0-D3(BJ)": -80.7, "r²SCAN-D4": -106.3, "LC-ωPBE-D3(BJ)": -95.3, "ωB97M-V in C-PCM": -107.9}, "energy_without_thermal_terms_by_ωB97M-V_kJ_per_mol": -174.0, "centre": "Sn6", "centre's_charge": 2.09, "centre's_neighbours": [{"atoms": "Sn6–O5", "group": "OH(Sn), which leaves", "length_ang": 3.259, "bond_order": 0.04, "charge": -0.89, "hydrogen_bonds_accepted": 1}, {"atoms": "Sn6–O7", "group": "OH", "length_ang": 2.004, "bond_order": 0.61, "charge": -0.86, "hydrogen_bonds_accepted": 1, "angle_from_the_leaving_atom": 77}, {"atoms": "Sn6–F8", "group": "F", "length_ang": 2.008, "bond_order": 0.47, "charge": -0.68, "hydrogen_bonds_accepted": 0, "angle_from_the_leaving_atom": 105}, {"atoms": "Sn6–F9", "group": "F", "length_ang": 2.048, "bond_order": 0.4, "charge": -0.63, "hydrogen_bonds_accepted": 1, "angle_from_the_leaving_atom": 80}, {"atoms": "Sn6–F10", "group": "F", "length_ang": 1.968, "bond_order": 0.53, "charge": -0.65, "hydrogen_bonds_accepted": 0, "angle_from_the_leaving_atom": 161}, {"atoms": "Sn6–O11", "group": "OH", "length_ang": 1.975, "bond_order": 0.71, "charge": -0.94, "hydrogen_bonds_accepted": 0, "angle_from_the_leaving_atom": 56}]}, {"point": "the products' complex", "molecules": "SnH₅O₃F₃ + SnH₆O₅", "free_energy_at_25_C_kJ_per_mol": {"ωB97M-V": -132.2, "PBE0-D3(BJ)": -117.8, "r²SCAN-D4": -142.6, "LC-ωPBE-D3(BJ)": -131.6, "ωB97M-V in C-PCM": -136.5}, "energy_without_thermal_terms_by_ωB97M-V_kJ_per_mol": -205.1, "centre": "Sn6", "centre's_charge": 2.1, "centre's_neighbours": [{"atoms": "Sn6–O5", "group": "OH(Sn), which leaves", "length_ang": 4.137, "bond_order": 0, "charge": -0.86, "hydrogen_bonds_accepted": 1}, {"atoms": "Sn6–F8", "group": "F", "length_ang": 1.992, "bond_order": 0.49, "charge": -0.67, "hydrogen_bonds_accepted": 0}, {"atoms": "Sn6–F9", "group": "F", "length_ang": 1.992, "bond_order": 0.49, "charge": -0.67, "hydrogen_bonds_accepted": 0}, {"atoms": "Sn6–F10", "group": "F", "length_ang": 1.989, "bond_order": 0.49, "charge": -0.67, "hydrogen_bonds_accepted": 0}, {"atoms": "Sn6–O11", "group": "OH₂", "length_ang": 2.158, "bond_order": 0.36, "charge": -0.73, "hydrogen_bonds_accepted": 0}, {"atoms": "Sn6–O12", "group": "OH", "length_ang": 2.019, "bond_order": 0.56, "charge": -0.88, "hydrogen_bonds_accepted": 1}, {"atoms": "Sn6–O13", "group": "OH₂", "length_ang": 2.143, "bond_order": 0.37, "charge": -0.72, "hydrogen_bonds_accepted": 0}]}], "barrier": {"at_25_C_kJ_per_mol": {"ωB97M-V": 63.4, "PBE0-D3(BJ)": 59.5, "r²SCAN-D4": 65.4, "LC-ωPBE-D3(BJ)": 65.4, "ωB97M-V in C-PCM": 68.3}, "range_over_the_methods_kJ_per_mol": 8.8, "that_range_as_percent_of_ωB97M-V's_barrier": 14, "by_ωB97M-V_it_runs": "from intermediate 1 to saddle 2", "its_parts_by_ωB97M-V_kJ_per_mol": {"energy_in_a_vacuum": 67.5, "the_continuum": -3.1, "zero_point_energy": -0.7, "thermal_enthalpy": -0.5, "minus_T_times_entropy": 0.2}, "the_same_rise_by_the_structures'_B3LYP-D4_kJ_per_mol": 64.6}, "rates": [{"celsius": 25, "barrier_by_ωB97M-V_kJ_per_mol": 63.4, "log10_of_the_rate_per_second_with_1_mol_per_L_of_etchant": {"ωB97M-V": 1.7, "PBE0-D3(BJ)": 2.4, "r²SCAN-D4": 1.3, "LC-ωPBE-D3(BJ)": 1.3, "ωB97M-V in C-PCM": 0.8}}, {"celsius": 80, "barrier_by_ωB97M-V_kJ_per_mol": 63.7, "log10_of_the_rate_per_second_with_1_mol_per_L_of_etchant": {"ωB97M-V": 3.4, "PBE0-D3(BJ)": 4.0, "r²SCAN-D4": 3.1, "LC-ωPBE-D3(BJ)": 3.2, "ωB97M-V in C-PCM": 2.7}}], "another_path": {"mechanism": "binding first: the metal takes a new group, beside its waters or in place of one, and the bond breaks afterwards", "points": ["the reactants' complex", {"point": "saddle 3", "what": "Between the two ends of its descents, Sn6–F10 forms and H19 moves from F10 to O1.", "unstable_mode_per_cm": "61i", "that_mode_mostly_changes": ["Sn6–F10"], "free_energy_at_25_C_kJ_per_mol": {"ωB97M-V": -77.3, "PBE0-D3(BJ)": -59.0, "r²SCAN-D4": -84.8, "LC-ωPBE-D3(BJ)": -72.8, "ωB97M-V in C-PCM": -89.0}, "energy_without_thermal_terms_by_ωB97M-V_kJ_per_mol": -141.9, "centre": "Sn6", "centre's_charge": 2.05, "centre's_neighbours": [{"atoms": "Sn6–O5", "group": "O(Sn), which leaves", "length_ang": 1.953, "bond_order": 0.73, "charge": -1.03, "hydrogen_bonds_accepted": 0}, {"atoms": "Sn6–F8", "group": "F", "length_ang": 2.006, "bond_order": 0.48, "charge": -0.68, "hydrogen_bonds_accepted": 0, "angle_from_the_leaving_atom": 92}, {"atoms": "Sn6–F9", "group": "F", "length_ang": 1.971, "bond_order": 0.52, "charge": -0.65, "hydrogen_bonds_accepted": 0, "angle_from_the_leaving_atom": 113}, {"atoms": "Sn6–F10", "group": "FH", "length_ang": 3.097, "bond_order": 0.04, "charge": -0.6, "hydrogen_bonds_accepted": 1, "angle_from_the_leaving_atom": 79}, {"atoms": "Sn6–O11", "group": "OH₂", "length_ang": 2.217, "bond_order": 0.33, "charge": -0.74, "hydrogen_bonds_accepted": 0, "angle_from_the_leaving_atom": 89}, {"atoms": "Sn6–O12", "group": "OH", "length_ang": 1.983, "bond_order": 0.69, "charge": -0.93, "hydrogen_bonds_accepted": 0, "angle_from_the_leaving_atom": 137}], "other_changing_bonds": [{"atoms": "O1–H19", "length_ang": 1.306, "bond_order": 0.33}, {"atoms": "F10–H19", "length_ang": 1.064, "bond_order": 0.48}]}, {"point": "intermediate 2", "what": "an intermediate with the bond whole, and a new group other than water on the metal", "molecules": "Sn₂H₁₁O₈F₃", "free_energy_at_25_C_kJ_per_mol": {"ωB97M-V": -141.4, "PBE0-D3(BJ)": -116.2, "r²SCAN-D4": -149.1, "LC-ωPBE-D3(BJ)": -136.0, "ωB97M-V in C-PCM": -155.9}, "energy_without_thermal_terms_by_ωB97M-V_kJ_per_mol": -215.8, "centre": "Sn6", "centre's_charge": 2.07, "centre's_neighbours": [{"atoms": "Sn6–O5", "group": "O(Sn), which leaves", "length_ang": 1.98, "bond_order": 0.66, "charge": -1.06, "hydrogen_bonds_accepted": 0}, {"atoms": "Sn6–O7", "group": "OH₂", "length_ang": 2.185, "bond_order": 0.35, "charge": -0.73, "hydrogen_bonds_accepted": 0, "angle_from_the_leaving_atom": 91}, {"atoms": "Sn6–F8", "group": "F", "length_ang": 1.997, "bond_order": 0.48, "charge": -0.68, "hydrogen_bonds_accepted": 0, "angle_from_the_leaving_atom": 95}, {"atoms": "Sn6–F9", "group": "F", "length_ang": 1.994, "bond_order": 0.48, "charge": -0.67, "hydrogen_bonds_accepted": 0, "angle_from_the_leaving_atom": 172}, {"atoms": "Sn6–F10", "group": "F", "length_ang": 1.996, "bond_order": 0.48, "charge": -0.68, "hydrogen_bonds_accepted": 0, "angle_from_the_leaving_atom": 95}, {"atoms": "Sn6–O13", "group": "OH₂", "length_ang": 2.188, "bond_order": 0.34, "charge": -0.73, "hydrogen_bonds_accepted": 0, "angle_from_the_leaving_atom": 91}]}, {"point": "saddle 4", "what": "Between the two ends of its descents, H19 moves from O7 to O11 and H22 moves from O11 to O5.", "unstable_mode_per_cm": "671i", "that_mode_mostly_changes": ["O7–H19", "O11–H19"], "free_energy_at_25_C_kJ_per_mol": {"ωB97M-V": -99.8, "PBE0-D3(BJ)": -89.6, "r²SCAN-D4": -119.5, "LC-ωPBE-D3(BJ)": -101.3, "ωB97M-V in C-PCM": -114.8}, "energy_without_thermal_terms_by_ωB97M-V_kJ_per_mol": -170.1, "centre": "Sn6", "centre's_charge": 2.08, "centre's_neighbours": [{"atoms": "Sn6–O5", "group": "O(Sn), which leaves", "length_ang": 1.99, "bond_order": 0.62, "charge": -1.01, "hydrogen_bonds_accepted": 1}, {"atoms": "Sn6–F8", "group": "F", "length_ang": 1.992, "bond_order": 0.49, "charge": -0.67, "hydrogen_bonds_accepted": 0, "angle_from_the_leaving_atom": 94}, {"atoms": "Sn6–F9", "group": "F", "length_ang": 1.989, "bond_order": 0.49, "charge": -0.67, "hydrogen_bonds_accepted": 0, "angle_from_the_leaving_atom": 172}, {"atoms": "Sn6–F10", "group": "F", "length_ang": 1.992, "bond_order": 0.49, "charge": -0.67, "hydrogen_bonds_accepted": 0, "angle_from_the_leaving_atom": 95}, {"atoms": "Sn6–O12", "group": "OH₂", "length_ang": 2.185, "bond_order": 0.35, "charge": -0.73, "hydrogen_bonds_accepted": 0, "angle_from_the_leaving_atom": 90}, {"atoms": "Sn6–O13", "group": "OH₂", "length_ang": 2.183, "bond_order": 0.35, "charge": -0.72, "hydrogen_bonds_accepted": 0, "angle_from_the_leaving_atom": 90}], "other_changing_bonds": [{"atoms": "O5–H22", "length_ang": 1.506, "bond_order": 0.2}, {"atoms": "O7–H19", "length_ang": 1.266, "bond_order": 0.37}, {"atoms": "O11–H19", "length_ang": 1.161, "bond_order": 0.46}, {"atoms": "O11–H22", "length_ang": 1.041, "bond_order": 0.63}]}, "intermediate 1", "saddle 2", "the products' complex"], "barrier_at_25_C_kJ_per_mol": {"ωB97M-V": 63.4, "PBE0-D3(BJ)": 59.5, "r²SCAN-D4": 65.4, "LC-ωPBE-D3(BJ)": 65.4, "ωB97M-V in C-PCM": 68.3}}, "net_reaction": {"about": "That bond's reaction with the neutral reagent, between separate molecules in the continuum with no explicit water, each at 1 mol/L but for water, which is pure. Against eight measured equilibria, ωB97M-V's net reactions are 28 kJ/mol (109%) too favourable for the four in which HF replaces a borate's OH, and 6 (47%) off on average for the rest. Against the NBS tables (Wagman et al., J. Phys. Chem. Ref. Data 11, Suppl. 2, 1982), ωB97M-V in SMD hydrates a lone HF 14 kJ/mol (43%) too weakly, and a water 4 kJ/mol (16%) too strongly, which by itself makes the side with HF too high.", "smiles": "F + [OH][Sn]([OH])([OH])[O][Sn]([OH])([F])[F] >> [OH][Sn]([F])([F])[F] + [OH][Sn]([OH])([OH])[OH]", "free_energy_at_25_C_kJ_per_mol": {"ωB97M-V": -24.2, "PBE0-D3(BJ)": -22.0, "r²SCAN-D4": -25.1, "LC-ωPBE-D3(BJ)": -25.0, "CCSD(T)": -17.5, "ωB97M-V in C-PCM": -16.4}, "energy_without_thermal_terms_by_ωB97M-V_kJ_per_mol": 0.2}, "other_saddles_or_held_points": {"about": "These are the structures' own B3LYP-D4 energies, with no thermal terms, above the reactants' complex. None is on the paths above.", "list": [{"between": ["intermediate 1", "an intermediate with the bond whole, and a new group other than water on the metal"], "is_a_saddle": true, "energy_kJ_per_mol": 25.8, "changing_bonds_ang": ["Sn–O 2.44", "O–H 1.19", "O–H 1.24", "O–H 1.71"]}, {"between": ["the products' complex", "an intermediate with the bond whole, and a new group other than water on the metal"], "is_a_saddle": true, "energy_kJ_per_mol": 27.6, "changing_bonds_ang": ["O–Sn 2.88"]}]}, "starts_in_the_search": 11339, "series": ["M(OH)F₂–OM(OH)₃, in which what changes is the element M", "Sn(OH)F₂–OSn(OH)₃ with each etchant"], "structures_ang": {"the separate cluster": ["O -2.413 0.898 -1.633", "Sn -1.031 -0.276 -0.866", "O -1.092 -1.823 -2.082", "O -1.227 -0.654 1.080", "O 0.736 0.644 -0.894", "Sn 1.937 0.837 0.630", "O 1.206 0.173 2.323", "F 3.650 0.002 0.233", "F 2.520 2.685 0.798", "H -2.528 1.710 -1.109", "H -0.416 -2.485 -1.855", "H -1.660 -1.507 1.259", "H 0.316 -0.203 2.116"], "the reactants' complex": ["O 0.753 -1.672 0.365", "Sn 1.613 0.138 0.180", "O 3.212 -0.647 -0.845", "O 0.866 1.233 -1.336", "O -0.116 0.837 1.246", "Sn -2.181 0.697 0.962", "O -1.685 1.263 -1.070", "F -2.361 2.622 1.425", "F -2.376 0.090 2.852", "F 2.790 -2.105 -2.748", "O -4.104 0.541 0.447", "O 2.639 1.018 1.634", "O -1.790 -1.352 0.329", "H -0.797 -1.601 0.333", "H 3.880 0.023 -1.067", "H -0.688 1.261 -1.299", "H 1.277 1.012 -2.188", "H -2.151 0.758 -1.758", "H -4.348 -0.380 0.258", "H 1.164 -2.342 -0.205", "H 3.589 0.839 1.535", "H 0.114 1.287 2.077", "H -2.264 -2.029 0.843", "H 2.964 -1.491 -1.969"], "saddle 1": ["O -2.656 -0.807 -1.003", "Sn -1.072 0.419 -0.986", "O -1.538 1.321 0.925", "O -0.241 -0.750 -2.693", "O -0.192 -1.141 0.226", "Sn 0.981 -1.303 1.908", "O 2.916 -1.097 2.301", "F -0.058 -2.093 3.392", "F 1.360 -3.134 1.200", "F 2.733 -0.196 -0.879", "O 0.429 0.609 2.340", "O 0.793 1.256 -1.027", "O -1.976 1.858 -2.065", "H -3.332 -0.467 -1.611", "H -1.666 2.285 0.887", "H -0.902 -1.123 -3.303", "H -0.786 1.126 1.605", "H 3.102 -0.191 2.601", "H 1.926 0.407 -0.927", "H 0.480 0.804 3.289", "H 0.428 -0.305 -3.244", "H 0.876 1.991 -0.398", "H -1.340 2.540 -2.334", "H -0.265 -2.011 -0.205"], "intermediate 1": ["O 2.222 -1.783 0.922", "Sn 0.426 -0.906 1.117", "O -1.499 -0.231 1.044", "O 1.236 1.086 1.419", "O 0.462 -0.403 -0.957", "Sn -0.133 1.268 -2.097", "O 0.778 2.418 -0.687", "F -1.105 0.027 -3.320", "F 1.508 1.120 -3.218", "F -0.835 2.836 -3.113", "O -1.931 1.330 -0.889", "O -0.472 -2.850 0.457", "O 0.262 -1.287 3.087", "H 2.641 -1.550 0.078", "H -1.839 0.707 -0.061", "H 0.905 1.532 2.217", "H -1.816 0.057 1.915", "H 0.331 3.269 -0.556", "H 0.038 -3.646 0.692", "H -2.743 1.072 -1.359", "H 1.055 1.712 0.613", "H -1.384 -3.006 0.761", "H 1.092 -1.644 3.442", "H 0.802 -1.128 -1.507"], "saddle 2": ["O -2.213 1.076 2.054", "Sn -1.478 0.436 0.293", "O -0.762 -0.182 -1.692", "O -0.779 -1.466 1.069", "O 0.375 1.214 0.413", "Sn 2.851 -0.794 -0.264", "O 1.761 -1.842 1.051", "F 4.229 -0.421 1.147", "F 1.474 -1.431 -1.641", "F 4.191 -1.829 -1.267", "O 2.740 1.075 -0.892", "O -3.191 -0.370 -0.356", "O -2.072 2.325 -0.757", "H -1.529 1.506 2.594", "H -1.404 -0.710 -2.197", "H 0.232 -1.623 1.061", "H 0.105 -0.688 -1.701", "H 2.137 -1.785 1.945", "H -3.891 -0.245 0.305", "H -2.662 2.216 -1.525", "H 0.563 1.533 1.311", "H -1.201 -2.252 0.681", "H -1.332 2.882 -1.057", "H 1.854 1.374 -0.574"], "the products' complex": ["O 2.129 -1.494 -2.821", "Sn 1.645 -0.315 -1.288", "O 3.346 0.769 -1.143", "O 1.704 -0.893 0.645", "O 0.349 1.211 -1.524", "Sn -2.060 0.277 1.706", "O -0.207 -1.472 -1.372", "F -2.314 -0.599 3.477", "F -4.015 0.263 1.321", "F -2.170 2.074 2.552", "O -1.800 1.341 -0.153", "O -1.639 -1.442 0.735", "O 0.044 0.404 2.092", "H 3.043 -1.321 -3.101", "H 3.709 0.981 -2.018", "H 2.585 -0.743 1.029", "H -0.080 -2.406 -1.610", "H 0.705 -0.132 1.510", "H -0.913 1.276 -0.673", "H -2.035 2.284 -0.109", "H -0.794 -1.457 -0.527", "H -2.437 -1.978 0.594", "H 0.809 2.066 -1.495", "H 0.396 1.307 2.172"], "saddle 3": ["O 0.325 -1.781 1.300", "Sn -1.049 -0.510 0.427", "O -2.655 -1.115 1.464", "O -0.560 1.151 1.526", "O 0.166 -0.156 -1.122", "Sn 1.900 0.732 -1.268", "O -1.670 -2.230 -0.870", "F 2.563 -0.591 -2.622", "F 1.930 2.142 -2.644", "F 2.583 -1.648 0.594", "O 1.131 2.344 0.046", "O 3.595 0.804 -0.241", "O -2.528 0.655 -0.835", "H 0.243 -1.847 2.265", "H -2.815 -0.514 2.209", "H -1.338 1.675 1.777", "H -1.280 -2.207 -1.761", "H -2.629 -2.345 -0.992", "H 1.576 -1.706 0.934", "H 0.449 1.970 0.720", "H 3.647 -0.044 0.242", "H 1.826 2.797 0.554", "H -3.273 1.046 -0.345", "H -2.135 1.376 -1.358"], "intermediate 2": ["O -0.802 1.513 1.030", "Sn -0.917 -0.519 0.686", "O -1.672 -0.321 -1.217", "O 0.053 -0.989 2.686", "O 0.946 -0.765 0.023", "Sn 2.003 0.364 -1.213", "O 1.306 2.179 -0.215", "F 3.635 0.403 -0.063", "F 2.852 1.649 -2.480", "F 2.687 -1.169 -2.294", "O -2.629 -0.891 1.671", "O -0.953 -2.767 0.517", "O 0.299 0.505 -2.579", "H -0.784 1.735 1.975", "H -0.582 0.224 -2.113", "H -0.431 -0.671 3.468", "H 0.437 2.017 0.326", "H -1.821 -3.158 0.312", "H -3.074 -0.054 1.878", "H 1.155 2.937 -0.804", "H 0.967 -0.666 2.776", "H -0.331 -3.115 -0.145", "H -2.501 0.183 -1.245", "H 0.158 1.379 -2.980"], "saddle 4": ["O -0.981 0.127 1.982", "Sn 0.292 1.203 0.814", "O -0.522 1.971 -0.877", "O 0.220 2.887 1.933", "O 0.677 -0.524 -0.202", "Sn -0.531 -1.748 -1.204", "O 2.351 1.330 0.984", "F 0.206 -3.405 -0.378", "F -1.945 -2.794 -2.130", "F 0.662 -1.889 -2.793", "O 3.112 -0.819 0.248", "O -1.974 -1.643 0.433", "O -1.502 -0.030 -2.135", "H -1.498 0.673 2.596", "H -0.984 2.812 -0.734", "H -0.697 3.119 2.151", "H 2.673 1.756 1.795", "H -2.893 -1.457 0.174", "H 2.928 0.250 0.663", "H 3.668 -0.761 -0.548", "H -1.700 -0.939 1.127", "H 2.124 -0.918 -0.064", "H -1.212 0.851 -1.700", "H -2.474 -0.052 -2.137"]}, "run_times": ["search by a learned potential (OrbMol-v2) plus a model of solvation (24 atoms): 715 s on 32 vCPUs (AMD EPYC).", "convergence of saddles, with the descents to their ends, by B3LYP-D4 in C-PCM water, in PySCF, 10 runs (24 atoms): 617 to 1,114 s each on 8 vCPUs (AMD EPYC, Intel Xeon).", "relaxation of the lowest candidates by B3LYP-D4 in C-PCM water, in PySCF, 7 runs (13 to 24 atoms): 306 to 716 s each on 8 vCPUs (AMD EPYC, Intel Xeon).", "search by a learned potential (OrbMol-v2) plus a model of solvation, 5 runs (11 to 24 atoms): 67 to 1,822 s each on 16 vCPUs (AMD EPYC, Intel Xeon).", "vibrations by B3LYP-D4 in C-PCM water, in PySCF, 9 runs (13 to 24 atoms): 202 to 1,415 s each on 16 vCPUs (AMD EPYC, Intel Xeon).", "def2-TZVPD single points in PySCF, in four functionals in SMD water, and in ωB97M-V also in C-PCM and a vacuum, 14 runs (24 atoms): 551 to 959 s each on 8 vCPUs (AMD EPYC, Intel Xeon).", "relaxation of the lowest candidates by B3LYP-D4 in C-PCM water, in PySCF, 8 runs (2 to 11 atoms): 12 to 117 s each on 4 vCPUs (AMD EPYC, Intel Xeon).", "vibrations by B3LYP-D4 in C-PCM water, in PySCF, 5 runs (2 to 11 atoms): 7 to 149 s each on 4 vCPUs (AMD EPYC, Intel Xeon).", "def2-TZVPD single points in PySCF, in four functionals in SMD water, and in ωB97M-V also in C-PCM and a vacuum, 6 runs (2 to 13 atoms): 11 to 385 s each on 4 vCPUs (AMD EPYC, Intel Xeon).", "search by a learned potential (OrbMol-v2) plus a model of solvation, 3 runs (2 to 9 atoms): 11 to 143 s each on 4 vCPUs (AMD EPYC)."]}